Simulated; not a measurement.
{"formula": "Cs4Au2HBr", "space_group": "P2/m", "property": "spin–orbit splittings at the band edges", "method": {"name": "r²SCAN with spin–orbit coupling", "program": "dft", "known_error": "In our tests on 11 semiconductors with no atom heavier than tellurium, r²SCAN's split-off energies were typically 5% under the measured ones (in Carrier and Wei, arXiv:cond-mat/0403409), while its gaps are usually too narrow, and its spin splittings have had only one test against measurement (Sakano et al., arXiv:1205.3005)."}, "notes": ["The bands, and so the gap, were made self-consistent with spin–orbit coupling, with no atom moved.", "The crystal has an inversion, which with time reversal keeps every level twofold, so no band's spins are split.", "Coordinates of k are in the reciprocal axes of the conventional cell.", "The remaining notes are on the crystal's structure and ground state.", "In our tests on compounds of Rh, Ir, Pd, Pt or Au with oxygen or a halogen, the gap in r²SCAN+rVV10 was typically 30 to 50% narrower than HSE06's, which may itself be too wide."], "values": {"r²SCAN_gap_without_the_coupling_eV": 2.41, "r²SCAN_gap_with_the_coupling_eV": 2.35, "valence_top_at": "zone-boundary point k = (0.5, 0.5, −0.5)", "conduction_bottom_at": "Γ", "valence_spin_splitting_meV": 0, "valence_spin_splitting_coefficient_α_eV_Å": 0, "conduction_spin_splitting_meV": 0, "conduction_spin_splitting_coefficient_α_eV_Å": 0}, "structure": {"cell": {"a": 8.559, "b": 4.926, "c": 8.663, "beta": 109.06}, "sites": [["Cs", "2m", 0.2298, 0, 0.731], ["Cs", "2n", 0.2368, 0.5, 0.26], ["Au", "1a", 0, 0, 0], ["Au", "1e", 0.5, 0.5, 0], ["H", "1f", 0, 0.5, 0.5], ["Br", "1g", 0.5, 0, 0.5]], "relaxed_in": "r²SCAN+rVV10", "starting_structure": "a calculated one from the Alexandria database"}, "ground_state": {"method": "r²SCAN+rVV10", "program": "dft", "energy_above_hull_meV_per_atom": 87, "magnetic_order": "none"}, "notes_on_the_results": {"notes": ["Without the coupling, neither edge is a threefold level that lies clear of the other bands, so no split-off energy is given."]}, "run_times": {"this_property": ["r²SCAN single point, 2 runs (8 atoms): 12 s (32 k-points) and 23 s (120 k-points) on 4 vCPUs (Intel Xeon).", "r²SCAN single point with band energies, 2 runs (8 atoms, 32 k-points): 13 s (bands at 16 k-points) and 24 s (bands at 68 k-points) on 4 vCPUs (Intel Xeon).", "r²SCAN+SOC single point with band energies (8 atoms, 32 k-points, with a search for the band edges over many further k-points): 9 s on 16 vCPUs (Intel Xeon).", "Together these used 7.2 vCPU-minutes."]}}